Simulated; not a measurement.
{"formula": "FeCo", "space_group": "Pm-3m", "property": "dilute substitutional solute", "of": {"solute": "Ge"}, "method": {"name": "r²SCAN supercell, relaxed in a fixed cell and corrected for its strain", "program": "dft", "known_error": "In pure non-magnetic metals, plain r²SCAN missed 22 measured heats of solution by 0.13 eV on average and up to 0.5, 32 changes of volume by 0.6 Å³ and up to 3.8, with transition metals' the worst, and 18 bindings with a vacancy by 0.07 eV and up to 0.2, and all three heats at saturation were 0.3 to 0.7 eV too high; no compound was checked; no magnet was checked in this functional."}, "notes": ["One atom of Ge took the place of one of Fe or Co in a ferromagnetic supercell of 64 atoms that repeats every 9.8 Å, and the atoms were relaxed in the fixed cell. Each of two unlike sites was calculated.", "No site between the atoms was calculated. Each relaxation kept its starting symmetry, so a lower form with less would have been missed. Zero-point motion and the entropy of vibrations are left out.", "The remaining notes are on the crystal's structure and ground state.", "r²SCAN can give a metal moments that are too large, or that the real one lacks, and can choose the wrong order."], "structure": {"cell": {"a": 2.838}, "sites": [["Fe", "1a", 0, 0, 0], ["Co", "1b", 0.5, 0.5, 0.5]], "relaxed_in": "r²SCAN", "starting_structure": "a measured one from the Crystallography Open Database"}, "values": {"replaces": "Fe", "heat_of_solution_from_its_element_eV": -0.3, "chemical_potential_of_the_replaced_atom_for_that_heat_from_its_element_eV": -0.43, "heat_of_solution_at_saturation_eV": 0.08, "change_of_volume_Å3_per_solute_atom": 1.2}, "ground_state": {"method": "r²SCAN", "program": "dft", "energy_above_hull_meV_per_atom": 0, "magnetic_order": "ferromagnetic"}, "notes_on_the_results": {"notes": ["Its heat of solution on Fe is −0.30 eV, counted from Ge (space group Fd-3m), so dissolving it gives off heat. That is for the growth of the host that favours the solute most, with a chemical potential, counted from the element at 0 K, of −0.43 eV for Fe, in equilibrium with solid Fe₃Co₄ from Alexandria. It would be 0.89 eV on Co, in the growth that favours each. At saturation the heat on Fe is 0.08 eV, with chemical potentials, counted from the elements at 0 K, of −0.06 eV for Ge and −0.11 eV for Fe, in equilibrium with solid Co₂FeGe from the Materials Project. The higher that is, the less dissolves.", "Relaxing moves the nearest atoms: 8 Co by 0.03 Å outwards on average; 6 Fe by under 0.01 Å on average. By the cell's stress and the host's bulk modulus, each atom of Ge would swell the crystal by 1.2 Å³, or 10% of a mean atom's volume. The Ge has next to no moment. It changes the crystal's net moment by −3.42 μB."]}, "run_times": {"this_property": ["Choice of a supercell: 4 s on 16 vCPUs (AMD EPYC).", "r²SCAN single point, 3 runs (2 atoms, 6,912 k-points, spin-polarised): 5 to 9 s each on 4 vCPUs (AMD EPYC), summing to 22 s.", "r²SCAN single point, 2 runs (64 atoms, 6×6×6 k-mesh, spin-polarised): 1.7 to 2.1 min each on 16 vCPUs (AMD EPYC).", "r²SCAN relaxation in a fixed cell, 4 runs (64 atoms, 3×3×3 k-mesh, spin-polarised): from 29 s (4 steps) to 43 s (5 steps) on 16 vCPUs (AMD EPYC), summing to 2.4 min.", "Together these used 1.7 vCPU-hours.", "Its runs, timed or not, include those on the perfect crystal, but not any shared ones behind its elements' energies and its competing phases."]}}